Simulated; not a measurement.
{"formula": "CuI", "space_group": "P6_3mc", "property": "lattice thermal conductivity", "of": {"temperature_K": 300}, "method": {"name": "the phonons' Boltzmann equation with three-phonon, four-phonon and isotope scattering, and wave-like tunnelling between branches, on forces from r²SCAN+rVV10", "program": "The DFT code, phono3py 4.13 and FourPhonon 1.3, with our own scripts for the force constants", "known_error": "In our tests near 300 K, some in PBEsol, crystals that were too anharmonic for this method or had imaginary modes came out at 0.3 to 4 times the measured value."}, "notes": ["Wavevectors q are in the reciprocal axes of the conventional cell.", "The values leave out spin–orbit coupling.", "The remaining notes are on the crystal's structure and ground state.", "r²SCAN binds monovalent Cu in halides too weakly against divalent Cu and the metal, by 0.3 to 0.5 eV for each Cu atom in our tests against measurement. So it makes the real CuCl, CuBr and CuI unstable, and halides with less Cu too stable.", "r²SCAN+rVV10 puts Cu's and Ag's filled d levels too high, so such a compound's gap is typically 1 to 2 eV too narrow, and can close.", "With spin–orbit coupling a gap in r²SCAN+rVV10 is usually too narrow, so it needn't be nearer the real one than the gap without."], "caution": "Some of these results are doubtful; see the notes after them.", "values": {"conductivity_W_per_m_K": null}, "structure": {"cell": {"a": 4.212, "c": 6.958}, "sites": [["Cu", "2b", "1/3", "2/3", 0], ["I", "2b", "1/3", "2/3", 0.3711]], "relaxed_in": "r²SCAN+rVV10", "starting_structure": "a calculated one from the Materials Project"}, "ground_state": {"method": "r²SCAN+rVV10", "program": "dft", "energy_above_hull_meV_per_atom": 28, "magnetic_order": "none"}, "notes_on_the_results": {"notes": ["The conductivity isn't settled, since in displacements as large as thermal motion's at 300 K the cubic forces are 30.0% of the harmonic ones, and we trust force constants of the lattice at rest only up to 30%. Its phonons' widths are on average 3.7% of their frequencies. The fitted force constants give no imaginary phonon.", "The solution itself came to 4.84 W/(m K), as a mean over directions. That and the figures below may be far off, and count as no values. In our tests, crystals that were too anharmonic mostly came out at 0.4 to 0.9 times their measured conductivities, but CuI at 4 times. The force constants were fitted to the forces in 108 randomly displaced supercells, with Born charges found by perturbation theory with r²SCAN.", "By direction, the solution came to 4.71 W/(m K) in the plane of a and b, and 5.10 along c.", "The heat capacity is 1.51 MJ/(m³ K). In displacements as large as classical thermal motion's, the cubic forces are 30% of the harmonic ones. The strongest bonds set that figure, which says little of a loosely held atom. Over all the modes, most of which carry little heat, the phonons' widths are on average 3.7% of their frequencies, and would be 1.8% without four-phonon scattering. Four-phonon collisions make 36% of the scattering of those that carry the heat.", "Half of the heat is carried by phonons below 27 cm⁻¹, and nine tenths below 67, in a spectrum that reaches 160. Half is carried by free paths of over 90 nm, in modes that hold 0.96% of the heat capacity. Half is carried by phonons that are faster than 1.6 km/s, and half by those that live longer than 48 ps. These medians follow whichever modes still carry the heat, so more scattering can raise them.", "By frequency, in steps of 10 cm⁻¹ from zero, the shares of the heat are 6, 24, 23, 13, 11, 7, 5 and 4%, with 4% above 80. By branch, counted from the lowest at each wavevector, the first 6 carry 23, 28, 24, 8, 16 and 1%, and the other 6 together 1%.", "These are the 8 modes with the largest shares of the heat on this mesh of 3,971 wavevectors, each with its number of equivalent wavevectors, its frequency, speed and lifetime, and their joint share: branch 3 at q = (1/19, 0, 0), ×6, 16 cm⁻¹, 3.4 km/s, 270 ps, 6.9%; branch 3 at q = (1/19, 0, 1/11), ×12, 22 cm⁻¹, 3.3 km/s, 150 ps, 6.3%; branch 2 at q = (1/19, 0, 1/11), ×12, 12 cm⁻¹, 1.9 km/s, 230 ps, 3.2%; branch 3 at q = (0, 0, 1/11), ×2, 17 cm⁻¹, 3.8 km/s, 280 ps, 2.9%; branch 1 at q = (1/19, 0, 0), ×6, 7 cm⁻¹, 1.5 km/s, 400 ps, 2.0%; branch 2 at q = (1/19, 0, 0), ×6, 8 cm⁻¹, 1.5 km/s, 380 ps, 2.0%; branch 2 at q = (1/19, 1/19, 1/11), ×12, 16 cm⁻¹, 1.8 km/s, 170 ps, 1.7%; branch 1 at q = (1/19, 0, 1/11), ×12, 10 cm⁻¹, 1.5 km/s, 190 ps, 1.6%. The modes nearest Γ also stand for the longer waves that the mesh misses, so their shares, and those of the lowest frequencies, depend on the mesh. The four-phonon rates are sampled at random, so the lifetime and share of a mode that is scattered mostly that way can be far off.", "It would be 74% higher without four-phonon scattering, the same with one isotope of each element, and 2% lower by relaxation times, which treat every collision as resisting the flow. The rise without four-phonon scattering is more than those collisions' share suggests, partly since it rests on modes with little other scattering, which are sampled coarsely. Tunnelling between modes gives 1% of it, or 0.05 W/(m K), which is left out of the shares of the heat above. Our own correction for the longest sound waves, which phono3py's mesh samples poorly, gives 11% of the conductivity. In grains of 100 nm, whose walls scatter every phonon, it is 2.53 W/(m K), or 52% as much. Of the heat in those grains, tunnelling aside, half is carried below 41 cm⁻¹ and nine tenths below 77, and the lowest three branches carry 60%. With tunnelling, the conductivity within such a grain is 2.49 W/(m K) along a, 2.49 along b and 2.60 along c.", "By the fitted force constants, the lowest optical mode at Γ is 35 cm⁻¹, moving the atoms mostly perpendicular to c, with 59% of its kinetic energy on I and 41% on Cu; and the lowest mode of the waves that double the cell, at A, is 28 cm⁻¹, moving the atoms mostly perpendicular to c, with 63% of its kinetic energy on I and 37% on Cu. Under 40 cm⁻¹ the fit can be off by tens of cm⁻¹, and can hide a weak instability. A mode can be low because its atoms are heavy, so these shares needn't show which atom is held most loosely.", "A separate calculation of its harmonic spectrum, by frozen waves, found no imaginary mode at its own wavevectors.", "The remaining notes are on the crystal's structure and ground state.", "Another structure of this formula, one from the Materials Project in space group P3m1, lies 14 meV per atom below the crystal."]}, "run_times": {"this_property": ["Drawing of randomly displaced supercells: 1 s on 4 vCPUs (AMD EPYC).", "r²SCAN+rVV10 single point, 52 runs: from 7 s (32 atoms, 2×2×2 k-mesh) to 32 s (32 atoms, 36 k-points) on 16 vCPUs (AMD EPYC), summing to 11 min.", "r²SCAN+rVV10 single point, 60 runs: from 10 s (16 atoms, 2×2×2 k-mesh) to 29 s (24 atoms, 12 k-points) on 4 vCPUs (AMD EPYC), summing to 21 min.", "r²SCAN DFPT permittivity and Born charges with their ground state (4 atoms, 196 k-points, further k-points of its own for the field's response): 34 s on 4 vCPUs (AMD EPYC).", "phono3py and FourPhonon, phonon Boltzmann transport with three-phonon scattering and randomly sampled four-phonon processes, after a fit of force constants to given forces (4 atoms, 3,971 three-phonon q-points): 4.2 min on 16 vCPUs (AMD EPYC).", "Together these used 5.4 vCPU-hours."]}}